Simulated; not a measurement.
{"formula": "Na6GeI8", "space_group": "Fm-3m", "property": "Bader charges", "method": {"name": "r²SCAN+rVV10, with Bader's analysis of the density", "program": "our DFT code", "known_error": "In our tests on over 100 crystals, our DFT code's and VASP's mean charges of an element differed by 0.01 e in the median, and by about 0.3 e at most, in perchlorates, where our DFT code's match a calculation with all the electrons."}, "notes": ["Sites are numbered by element in the order of the structure's list, and are given only where an element's atoms differ by 0.05 e or more.", "A Bader charge is not an oxidation state: in a salt it's usually smaller, and in an alloy it also counts how the atoms share the space.", "Our own script averages the atoms' charges, and gives any maximum of the density on a bond between two like atoms of a non-metal or metalloid to those atoms.", "The values leave out spin–orbit coupling.", "The remaining notes are on the crystal's structure and ground state.", "The gap of a halide in r²SCAN+rVV10 is typically 25 to 35% too narrow, by our tests."], "values": {"mean_charges_e": {"Na": 0.87, "Ge": 0.78, "I": -0.75}, "charges_of_unlike_sites_e": {"I1": -0.86, "I2": -0.71}, "mean_basin_volumes_Å3": {"Na": 10.0, "Ge": 19.9, "I": 53.4}}, "structure": {"cell": {"a": 12.7}, "sites": [["Na", "24d", 0, 0.25, 0.25], ["Ge", "4a", 0, 0, 0], ["I", "8c", 0.25, 0.25, 0.25], ["I", "24e", 0.2397, 0, 0]], "relaxed_in": "r²SCAN+rVV10", "starting_structure": "a calculated one from the Alexandria database"}, "ground_state": {"method": "r²SCAN+rVV10", "program": "our DFT code", "energy_above_hull_meV_per_atom": 7, "magnetic_order": "none"}, "run_times": {"this_property": ["Our DFT code, r²SCAN+rVV10 single point with Bader charges (15 atoms, 5×5×5 k-mesh): 49 s on 4 vCPUs (Intel Xeon)."]}}